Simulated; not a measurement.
{"formula": "RhS4", "space_group": "P2_1/c", "property": "orbital make-up of the electronic states", "method": {"name": "r²SCAN+rVV10, with Löwdin's projections of the states", "program": "our DFT code", "known_error": "In our tests on 61 crystals, our DFT code and VASP agreed within 0.05 eV on a centre and 1 point on a share nine times in ten, but another choice of orbitals often changes a share by 10 to 60% of itself, and typically moves a centre by 0.1 eV, or by 0.3 for an early metal's d and 0.7 for a metal's p."}, "notes": ["Our DFT code projects the states on free atoms' orbitals, made orthogonal by Löwdin's method, and our own script averages over energy, so counts and shares are approximate.", "A shell's centre is the mean energy of the middle 80% of its filled states, over all its element's atoms, and its marks are the means around their 10% and 90% points. Its count includes its share of the bonds, so a formally empty shell has one too.", "Energies are from the Fermi level, and states are counted down to −12 eV, or −17 for S 3p. A shell may have gaps between its marks, so its centre is a mean and needn't be a level. Weight in a distant band can pull a mark far out, and the centre too.", "Densities of states are of both spins, and are converged to about 5%, except beside narrow peaks and in dips. Those at the Fermi level are averaged over about 0.1 eV, so beside a steep edge they take in its tail.", "The rest of the states lies in shells that aren't named, such as most elements' outer s, or in no orbital, as between the atoms. Most metals' empty p shells aren't projected on, so their neighbours' counts and shares take in part of that weight."], "structure": {"cell": {"a": 6.331, "b": 4.655, "c": 6.498, "beta": 90.35}, "sites": [["Rh", "2a", 0, 0, 0], ["S", "4e", 0.1897, 0.1674, 0.7119], ["S", "4e", 0.2777, 0.6768, 0.0449]], "relaxed_in": "r²SCAN+rVV10", "starting_structure": "a calculated one from the Alexandria database"}, "values": {"filled_shells": {"Rh 4d": {"electrons_per_atom": 8.0, "centre_eV": -3.06, "lower_mark_eV": -6.0, "upper_mark_eV": -1.0}, "S 3p": {"electrons_per_atom": 4.2, "centre_eV": -3.79, "lower_mark_eV": -7.9, "upper_mark_eV": -0.7}}, "states_at_the_fermi_level_per_eV_per_atom": 0.57, "mean_states_per_eV_per_atom_in_ranges_from_the_fermi_level": {"−1.5 to 0 eV": 0.66, "−0.3 to 0 eV": 0.65, "0 to 0.3 eV": 0.42, "0 to 1.5 eV": 0.2}, "shares_at_the_fermi_level_percent": {"S 3p": 79, "Rh 4d": 17, "the rest": 4}, "states_at_the_fermi_level_per_eV_per_atom_of_its_element": {"Rh 4d": 0.48, "S 3p": 0.56}}, "ground_state": {"method": "r²SCAN+rVV10", "program": "our DFT code", "energy_above_hull_meV_per_atom": 84, "magnetic_order": "none"}, "notes_on_the_results": {"notes": ["Within 1.5 eV of the Fermi level the density of states, per eV and atom and averaged over about 0.1 eV, is highest (0.74) at −0.80 eV. Unaveraged, it is under 0.002, as in a gap or a very light band, from about +0.83 to +1.13 eV."]}, "run_times": {"this_property": ["Our DFT code, r²SCAN+rVV10 single point with density of states (10 atoms, 288 k-points, 1,540-point k-mesh for the density of states): 27 s on 16 vCPUs (AMD EPYC)."]}}